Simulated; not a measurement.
{"formula": "LaPdAl", "space_group": "P-62m", "property": "Bader charges", "method": {"name": "r²SCAN, with Bader's analysis of the density", "program": "our DFT code", "known_error": "In our tests on over 100 crystals, our DFT code's and VASP's mean charges of an element differed by 0.01 e in the median, and by about 0.3 e at most, in perchlorates, where our DFT code's match a calculation with all the electrons."}, "notes": ["Sites are numbered by element in the order of the structure's list, and are given only where an element's atoms differ by 0.05 e or more.", "A Bader charge is not an oxidation state: in a salt it's usually smaller, and in an alloy it also counts how the atoms share the space.", "Our own script averages the atoms' charges, and gives any maximum of the density on a bond between two like atoms of a non-metal or metalloid to those atoms.", "Electrons between the atoms, as in an electride, count as an atom's unless the density has a maximum there."], "values": {"mean_charges_e": {"La": 1.37, "Pd": -1.86, "Al": 0.48}, "charges_of_unlike_sites_e": {"Pd1": -2.56, "Pd2": -1.51}, "mean_basin_volumes_Å3": {"La": 22.2, "Pd": 27.4, "Al": 16.5}}, "structure": {"cell": {"a": 7.31, "c": 4.286}, "sites": [["La", "3f", 0.4222, 0, 0], ["Pd", "1a", 0, 0, 0], ["Pd", "2d", "1/3", "2/3", 0.5], ["Al", "3g", 0.7777, 0, 0.5]], "relaxed_in": "r²SCAN", "starting_structure": "a calculated one from the Alexandria database"}, "ground_state": {"method": "r²SCAN", "program": "our DFT code", "energy_above_hull_meV_per_atom": 0, "magnetic_order": "none"}, "run_times": {"this_property": ["Our DFT code, r²SCAN single point with Bader charges (9 atoms, 588 k-points): 40 s on 4 vCPUs (AMD EPYC)."]}}